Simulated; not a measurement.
{"title": "Cl* + H* → HCl(g), at neighbouring atoms of two dimers in one row (Si–Cl and Sn–H) on Si(001)-2×1", "sort": "recombinative desorption", "process": "epitaxy on Si from the vapour, or its doping, pretreatment or contamination", "equation": "Cl* + H* → HCl(g)", "surface": "Si(001)-2×1: rows of dimers, eight to a cell. It is clean but for the reacting site. The site is neighbouring atoms of two dimers in one row (Si and Sn), of which the first bears Cl and the second H. In the equation, * marks a group on the surface.", "series": [{"series": "recombinative desorption, as the site's atoms change (reaction: Cl* + H* → HCl(g); crystal: Si; face: (001)-2×1; cover of the other sites: none; site: neighbouring atoms of two dimers in one row)", "what_changes": "the site's atoms", "here": "at neighbouring atoms of two dimers in one row (Si–Cl and Sn–H)"}, {"series": "recombinative desorption, as the reaction changes (crystal: Si; face: (001)-2×1; cover of the other sites: none; site: neighbouring atoms of two dimers in one row; site's atoms: Si and Sn)", "what_changes": "the reaction", "here": "Cl* + H* → HCl(g), at neighbouring atoms of two dimers in one row (Si–Cl and Sn–H)"}, {"series": "recombinative desorption, as the site changes (reaction: Cl* + H* → HCl(g); crystal: Si; face: (001)-2×1; cover of the other sites: none; site's atoms: Si and Sn)", "what_changes": "the site", "here": "at neighbouring atoms of two dimers in one row (Si–Cl and Sn–H)"}, {"series": "recombinative desorption, as the cover of the other sites changes (reaction: Cl* + H* → HCl(g); crystal: Si; face: (001)-2×1; at neighbouring atoms of two dimers in one row (Si–Cl and Sn–H))", "what_changes": "the cover of the other sites", "here": "none"}], "method": {"slab": "The slab has 7 atomic layers, and was built at the bulk's r²SCAN+rVV10 lattice constants. Its lowest two layers are held, as is the underside's ending of H. The top's reconstruction and cover were chosen, and weren't tested against others. For this record DFT relaxed all but the 64 held atoms of the slab's 146 (SnSi₁₁₁H₃₃Cl), in a periodic cell of 15.37 by 15.37 Å at 90° (2.36 nm²) that is 22.5 Å high.", "dft": "Plane-wave PAW DFT in our DFT code, with a cutoff of 510 eV (around which the plane waves fade out), the single k-point (0.25, 0.25), Gaussian smearing of 0.02 eV and a dipole correction. Each gas is one molecule in a box, at the same cutoff. Structures were converged on r²SCAN+rVV10's own forces, to 0.03 eV/Å unless a doubt says otherwise, by our optimiser, in which a learned potential only chooses the next point. Each energy is then a single point with a search for lower electronic states, magnetic ones included. The values in HSE06-D3(BJ), rev-vdW-DF2 and RPBE are such single points on r²SCAN+rVV10's structures, and not those methods' own minima or saddles. RPBE has no dispersion term, so can put a state that dispersion binds, as it does a large adsorbed molecule, far too high.", "search": "Paths were searched with the potential PET-MAD (PET-MAD-S 1.6, learned from r²SCAN without spin), with D3(BJ) added. From 1 choice of reacting atoms it relaxed 98 poses with the bonds half made, tried to climb from 4 of them to saddles, and drove the bonds from 10 other starts, and found 11 paths, repeats included. One of the lowest paths was then tried in DFT. Each saddle has a negative curvature in DFT, and was followed down on both sides. A lower path, or another reaction altogether, may exist.", "zero_point_terms": "They are harmonic, from the vibrations of 9 atoms at and around the reacting bonds, with all the others held. Each is for r²SCAN+rVV10's own states, and needn't suit a method whose value is between others."}, "known_errors": ["This sort of step missed our check against measurements. Against 6 measured barriers to the desorption of H₂ from Si, Ge and diamond, and of HCl and HBr from Ge, with zero-point terms added and the lowest of our mechanisms for each, r²SCAN+rVV10 was off by 0.33 eV on average (15% of their mean size), and too high in 4. On the same structures the error was 0.34 eV (15%) in HSE06-D3(BJ), 0.43 eV (19%) in rev-vdW-DF2, 0.49 eV (21%) in RPBE. Of 8 differences over 0.3 eV between those cases, r²SCAN+rVV10 had the right sign in 8, and was off by 0.63 eV (39%) on average. Most of the references rest on desorption peaks with an assumed prefactor, and are uncertain by about 15%. The largest misses, on diamond, are each for one mechanism. ", "In 94 random steps of this kind, a second search with two to four times the tries found a path more than 0.1 eV lower, or one with no barrier, in 6, where barriers averaged 1.0 eV. Six slower ones hadn't ended, and neither search can find a mechanism that wasn't among its routes.", "On our structures, mostly of non-metals, VASP's single points repeated 133 of r²SCAN+rVV10's barriers to 0.008 eV on average (1% of their mean size), and 159 reaction energies to 0.012 eV (1%). A finer k-mesh moved such values by under 0.01 eV on average (under 1%), and by 0.17 eV at most.", "Energies are electronic ones, extrapolated to no smearing, with no zero-point, thermal or entropy terms and no spin–orbit coupling. They hold for this slab and coverage, and the slab's size wasn't varied for this case."], "doubts": ["Some of these results are doubtful; see the notes after them."], "reacting_bonds": {"site_and_mechanism": "the two groups join and leave", "bonds_to_form": ["Cl146–H145"], "bonds_to_break": ["Sn15–H145"], "bonds_free_to_break_or_stay": ["Si11–Cl146"]}, "outcome": "One saddle was found on the path. The path's largest rise is from the surface before the step to the products apart.", "values": [{"quantity": "barrier", "definition": "The energy of the saddle less that of the surface before the step.", "eV": {"r²SCAN+rVV10": 1.87, "HSE06-D3(BJ)": 1.75, "rev-vdW-DF2": 1.38, "RPBE": 1.42}, "agreement": "The slab's 3 methods with dispersion span 0.49 eV, or 26% of r²SCAN+rVV10's value.", "zero_point_term_to_add_eV": {"r²SCAN+rVV10": -0.02}}, {"quantity": "reverse barrier", "definition": "The energy of the saddle less that of the path's end.", "eV": {"r²SCAN+rVV10": 0.0, "HSE06-D3(BJ)": 0.0, "rev-vdW-DF2": 0.0, "RPBE": -0.03}, "agreement": "The slab's 3 methods with dispersion span 0.00 eV.", "zero_point_term_to_add_eV": {"r²SCAN+rVV10": 0.0}}, {"quantity": "largest rise", "definition": "Each method's own largest rise from one state to a later one, between the reactants and the products, among the states that it calculated. In r²SCAN+rVV10 it's from the surface before the step to the products apart.", "eV": {"r²SCAN+rVV10": 1.93, "HSE06-D3(BJ)": 1.83, "rev-vdW-DF2": 1.44, "RPBE": 1.44}, "agreement": "The slab's 3 methods with dispersion span 0.49 eV, or 25% of r²SCAN+rVV10's value.", "zero_point_term_to_add_eV": {"r²SCAN+rVV10": -0.05}}, {"quantity": "reaction energy", "definition": "The energy of the products apart less that of the surface before the step. It's negative where the step releases energy. The surface after is the lowest of 3 relaxed forms.", "eV": {"r²SCAN+rVV10": 1.93, "HSE06-D3(BJ)": 1.83, "rev-vdW-DF2": 1.44, "RPBE": 1.11}, "agreement": "The slab's 3 methods with dispersion agree on the sign, and span 0.49 eV, or 25% of r²SCAN+rVV10's value. RPBE, without dispersion, has the same sign as r²SCAN+rVV10.", "zero_point_term_to_add_eV": {"r²SCAN+rVV10": -0.05}}, {"quantity": "reaction energy before anything leaves", "definition": "The energy of the path's end less that of the surface before the step.", "eV": {"r²SCAN+rVV10": 1.87, "HSE06-D3(BJ)": 1.75, "rev-vdW-DF2": 1.39, "RPBE": 1.44}, "agreement": "The slab's 3 methods with dispersion agree on the sign, and span 0.48 eV, or 26% of r²SCAN+rVV10's value. RPBE, without dispersion, has the same sign as r²SCAN+rVV10.", "zero_point_term_to_add_eV": {"r²SCAN+rVV10": -0.02}}, {"quantity": "desorption energy of what leaves", "definition": "The energy of the products apart less that of the path's end. It includes the surface's relaxation afterwards, and no barrier to it was searched for.", "eV": {"r²SCAN+rVV10": 0.07, "HSE06-D3(BJ)": 0.09, "rev-vdW-DF2": 0.05, "RPBE": -0.33}, "agreement": "The slab's 3 methods with dispersion agree on the sign, and span 0.04 eV. RPBE, without dispersion, has the opposite sign to r²SCAN+rVV10.", "zero_point_term_to_add_eV": {"r²SCAN+rVV10": -0.03}}], "rate_constants": {"about": "log₁₀ of rates in s⁻¹ over one saddle at one site, by harmonic transition-state theory. Each takes its method's energies, and r²SCAN+rVV10's quantum vibrations of the atoms that the zero-point terms cover, with those under 50 cm⁻¹ raised to that. The spread is that of the methods with dispersion. It isn't the whole error, since tunnelling, other paths, anharmonic motion and the other atoms' entropy are left out. None is given where a barrier is too low for the theory, or from a molecule that the method binds by under 3kT. They haven't been checked against measurements, and aren't rates of growth or etching.", "tables": [{"of": "From the surface before the step over the saddle.", "rates": [{"celsius": 400, "log10_per_second": {"r²SCAN+rVV10": -0.1, "HSE06-D3(BJ)": 0.8, "rev-vdW-DF2": 3.5, "RPBE": 3.2}, "spread_in_decades": 3.6}, {"celsius": 600, "log10_per_second": {"r²SCAN+rVV10": 3.1, "HSE06-D3(BJ)": 3.8, "rev-vdW-DF2": 5.9, "RPBE": 5.7}, "spread_in_decades": 2.8}, {"celsius": 800, "log10_per_second": {"r²SCAN+rVV10": 5.2, "HSE06-D3(BJ)": 5.7, "rev-vdW-DF2": 7.4, "RPBE": 7.3}, "spread_in_decades": 2.2}, {"celsius": 1000, "log10_per_second": {"r²SCAN+rVV10": 6.6, "HSE06-D3(BJ)": 7.0, "rev-vdW-DF2": 8.5, "RPBE": 8.3}, "spread_in_decades": 1.9}]}]}, "notes": ["HSE06-D3(BJ)'s values are less sure, since the program warned of the surface before the step, the saddle, the path's end and the surface after the step (dispersion reference change)."], "states": {"about": "All of these are r²SCAN+rVV10's, unless a key names another method. An atom's number is its place in the cell, and a bonded neighbour is any atom within about 1.3 times the sum of the covalent radii, which at a saddle can be a mere contact. Energies count from the surface before the step, with any arriving gas far away. An imaginary wavenumber is from DFT's curvature along a direction that the optimiser's model gave, so its size is a lower limit. Stiff vibrations are the harmonic ones above 1300 cm⁻¹, of the atoms around the reacting bonds alone. Bader's charges are left out where their basins were doubtful, and on a slab with covalent bonds between like atoms, where their signs can mislead. Löwdin's are on another scale, and are too positive by the electrons that their orbitals miss, as their mean shows. Atoms' moments are Hirshfeld's. A slab's gap and edges are those of the whole thin slab at its k-points, surface states and underside included, so they aren't the material's own. Those points omit Γ, so they can overstate even the slab's gap, and serve only to compare states. Where a molecule has no bound empty level, its LUMO is a state of its box. The dipole is the whole cell's, and is positive where its positive end is on top.", "in_order": [{"state": "the surface before the step", "is": "a minimum", "energy_eV": 0.0, "lengths_Å": {"Cl146–H145": 3.91, "Sn15–H145": 1.71, "Si11–Cl146": 2.08}, "stiff_vibrations_per_cm": [1887], "bonded_neighbours_Å": {"Si11": "Cl146 2.08, Si23 2.33, Si27 2.34, Si12 2.39", "Sn15": "H145 1.71, Si27 2.57, Si31 2.57, Si16 2.63", "H145": "Sn15 1.71", "Cl146": "Si11 2.08"}, "loewdin_charges_e": {"Si11": 0.39, "Sn15": 0.3, "H145": -0.05, "Cl146": -0.24, "mean of all atoms": 0.04}, "moments_muB": {"cell": 0.0, "Si16": -0.56, "Si12": 0.55}, "gap_eV": {"r²SCAN+rVV10": 0.59, "HSE06-D3(BJ)": 0.95}, "band_edges_from_the_vacuum_eV": {"r²SCAN+rVV10": {"highest_filled": -5.32, "lowest_empty": -4.73}, "HSE06-D3(BJ)": {"highest_filled": -5.47, "lowest_empty": -4.52}}, "dipole_e_Å": -0.34}, {"state": "the path's start", "is": "a minimum", "energy_eV": 0.0, "lengths_Å": {"Cl146–H145": 3.91, "Sn15–H145": 1.71, "Si11–Cl146": 2.08}}, {"state": "the saddle", "is": "a saddle", "energy_eV": 1.87, "lengths_Å": {"Cl146–H145": 1.3, "Sn15–H145": 2.84, "Si11–Cl146": 3.36}, "angles_deg": {"Sn15–H145–Cl146": 156, "Si11–Cl146–H145": 81}, "imaginary_wavenumber_per_cm": 21, "stiff_vibrations_per_cm": [2674], "bonded_neighbours_Å": {"Si11": "Si23 2.31, Si27 2.31, Si12 2.32", "Sn15": "Si16 2.65, Si31 2.66, Si27 2.66", "H145": "Cl146 1.30", "Cl146": "H145 1.30"}, "loewdin_charges_e": {"Si11": 0.25, "Sn15": -0.02, "H145": 0.25, "Cl146": -0.16, "mean of all atoms": 0.04}, "gap_eV": {"r²SCAN+rVV10": 0.58, "HSE06-D3(BJ)": 0.95}, "dipole_e_Å": -0.32}, {"state": "the path's end", "is": "a minimum", "energy_eV": 1.87, "lengths_Å": {"Cl146–H145": 1.29, "Sn15–H145": 2.98, "Si11–Cl146": 3.7}, "stiff_vibrations_per_cm": [2752], "bonded_neighbours_Å": {"Si11": "Si23 2.31, Si27 2.31, Si12 2.32", "Sn15": "Si16 2.66, Si31 2.66, Si27 2.66", "H145": "Cl146 1.29", "Cl146": "H145 1.29"}, "loewdin_charges_e": {"Si11": 0.25, "Sn15": -0.01, "H145": 0.25, "Cl146": -0.17, "mean of all atoms": 0.04}, "gap_eV": {"r²SCAN+rVV10": 0.59, "HSE06-D3(BJ)": 0.95}, "dipole_e_Å": -0.32}, {"state": "the surface after the step", "is": "a minimum", "bonded_neighbours_Å": {"Si11": "Si27 2.31, Si23 2.31, Si12 2.34", "Sn15": "Si31 2.68, Si16 2.68, Si27 2.68"}, "loewdin_charges_e": {"Si11": 0.24, "Sn15": 0.04, "mean of all atoms": 0.04}, "gap_eV": {"r²SCAN+rVV10": 0.61, "HSE06-D3(BJ)": 0.98}, "band_edges_from_the_vacuum_eV": {"r²SCAN+rVV10": {"highest_filled": -5.31, "lowest_empty": -4.7}, "HSE06-D3(BJ)": {"highest_filled": -5.47, "lowest_empty": -4.48}}, "dipole_e_Å": -0.27}, {"state": "the leaving gas", "is": "a molecule of HCl", "lengths_Å": {"Cl146–H145": 1.28}, "stiff_vibrations_per_cm": [2975], "bonded_neighbours_Å": {"H145": "Cl146 1.28", "Cl146": "H145 1.28"}, "loewdin_charges_e": {"H145": 0.28, "Cl146": -0.19, "mean of all atoms": 0.05}, "homo_lumo_gap_eV": {"r²SCAN+rVV10": 7.77, "HSE06-D3(BJ)": 8.29}}]}, "structures": {"about": "Positions in Å of the reacting groups and the atoms that hold them, with the vacuum along +z. The slab is periodic in its plane, so two bonded atoms may be printed a cell apart. The minima and saddles are r²SCAN+rVV10's.", "the path's start": "Si11 8.44 7.63 14.95; Si12 10.82 7.66 14.90; Sn15 8.33 11.54 15.24; Si16 10.95 11.53 15.04; Si23 7.78 5.75 13.73; Si27 7.75 9.52 13.77; Si31 7.77 13.60 13.81; H145 7.74 11.52 16.85; Cl146 7.66 7.61 16.88", "the saddle": "Si11 8.72 7.69 14.52; Si12 10.94 7.65 15.22; Sn15 8.12 11.54 15.63; Si16 10.58 11.48 14.64; Si23 7.76 5.74 13.75; Si27 7.77 9.66 13.78; Si31 7.77 13.48 13.85; H145 6.78 9.32 16.79; Cl146 6.37 8.09 16.88", "the path's end": "Si11 8.74 7.69 14.50; Si12 10.94 7.65 15.22; Sn15 8.11 11.55 15.64; Si16 10.58 11.48 14.65; Si23 7.76 5.73 13.75; Si27 7.76 9.66 13.80; Si31 7.77 13.48 13.84; H145 6.34 9.39 16.70; Cl146 5.85 8.20 16.77"}, "notes_on_the_results": {"doubts": ["A further relaxation, which began with an unpaired electron on each lone dangling bond, lowered the surface before the step by 0.09 eV in r²SCAN+rVV10, and the values use that form. The way to it wasn't calculated, and any other state with two such bonds may be too high by about as much.", "At the saddle none of the step's own bonds is clearly forming or breaking: each is either well beyond a bond's length or little changed by the unstable mode, in which Cl146 moves most. So it's either a very loose saddle or that of another motion on the way, such as a group's turning. Values that rest on it are this path's, and a better path may lie lower."]}, "run_times": ["relaxations with the learned potential PET-MAD and D3(BJ) (146 atoms): 64 s on 8 vCPUs (AMD EPYC).", "r²SCAN+rVV10 relaxation in our DFT code, with the learned potential PET-MAD choosing the steps, 9 runs (144 to 148 atoms): 38 to 164 s each on 16 vCPUs (AMD EPYC).", "r²SCAN+rVV10 single point in our DFT code, with a search for lower electronic states, 12 runs (144 to 146 atoms): 112 to 395 s each on 16 vCPUs (AMD EPYC, Intel Xeon).", "search for the step's paths with the learned potential PET-MAD and D3(BJ) (146 atoms): 1,906 s on 16 vCPUs (AMD EPYC).", "r²SCAN+rVV10 search for saddles and their ends in our DFT code, with the learned potential PET-MAD choosing the steps (146 atoms): 1,232 s on 16 vCPUs (AMD EPYC).", "r²SCAN+rVV10 relaxation of a molecule in our DFT code, with the learned potential PET-MAD choosing the steps (2 atoms): 10 s on 8 vCPUs (AMD EPYC).", "r²SCAN+rVV10 single point of a molecule in our DFT code, with a search for lower electronic states (2 atoms): 13 s on 8 vCPUs (AMD EPYC).", "rev-vdW-DF2 single point of a molecule in our DFT code, with a search for lower electronic states (2 atoms): 11 s on 8 vCPUs (AMD EPYC).", "RPBE single point of a molecule in our DFT code, with a search for lower electronic states (2 atoms): 5 s on 8 vCPUs (AMD EPYC).", "HSE06-D3(BJ) single point of a molecule in our DFT code, with a search for lower electronic states (2 atoms): 11 s on 8 vCPUs (AMD EPYC).", "rev-vdW-DF2 single point in our DFT code, with a search for lower electronic states (146 atoms): 174 s on 16 vCPUs (AMD EPYC).", "RPBE single point in our DFT code, with a search for lower electronic states (146 atoms): 79 s on 16 vCPUs (AMD EPYC).", "HSE06-D3(BJ) single point in our DFT code, with a search for lower electronic states (146 atoms): 560 s on 16 vCPUs (AMD EPYC).", "rev-vdW-DF2 single points on 3 structures in our DFT code, with a search for lower electronic states (146 atoms): 219 s on 16 vCPUs (AMD EPYC).", "RPBE single points on 3 structures in our DFT code, with a search for lower electronic states (146 atoms): 432 s on 16 vCPUs (AMD EPYC).", "HSE06-D3(BJ) single points on 3 structures in our DFT code, with a search for lower electronic states (146 atoms): 3,345 s on 16 vCPUs (AMD EPYC 9755).", "r²SCAN+rVV10 force constants by finite differences in our DFT code, 4 runs (144 to 146 atoms): 378 to 2,419 s each on 16 vCPUs (AMD EPYC, Intel Xeon).", "r²SCAN+rVV10 force constants by finite differences in our DFT code (2 atoms): 22 s on 8 vCPUs (AMD EPYC)."]}